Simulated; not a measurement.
{"formula": "TbCrTeO6", "space_group": "P-31c", "property": "orbital make-up of the electronic states", "method": {"name": "r²SCAN+U (U = 1 eV on Cr), with Löwdin's projections of the states", "program": "our DFT code", "known_error": "In our tests on eleven compounds of Cr to Ni, VASP's U, which acts on other orbitals than our DFT code's, gave the d states 1 to 9 points more of the valence edge, in one made the lowest empty state another band's, and moved the d states' centre up by up to 0.4 eV and the anion's p down by up to 0.6 in the five where those were compared, while another choice of orbitals often changes a share by 10 to 60% of itself."}, "notes": ["Our DFT code projects the states on free atoms' orbitals, made orthogonal by Löwdin's method, and our own script averages over energy, so counts and shares are approximate.", "A shell's centre is the mean energy of the middle 80% of its filled states, over all its element's atoms, and its marks are the means around their 10% and 90% points. Its count includes its share of the bonds, so a formally empty shell has one too.", "What a shell has below the lowest energy that is counted, as in the 2s bands of N, O and F, is left out, so its count can be short.", "Energies are from the valence-band top, and states are counted down to −12 eV, or −17 for Te 5s. A shell may have gaps between its marks, so its centre is a mean and needn't be a level. Weight in a distant band can pull a mark far out, and the centre too.", "The U lowers the filled states of the shell that it acts on and raises the empty ones, so these figures depend on its size.", "The shares of the highest filled and the lowest empty state are means over any states that are degenerate with them. Those within 0.3 eV can differ, since a flatter band nearby can outweigh that state.", "The rest of the states lies in shells that aren't named, such as most elements' outer s, or in no orbital, as between the atoms. Most metals' empty p shells aren't projected on, so their neighbours' counts and shares take in part of that weight.", "The d shell of Tb is wide enough to take in part of the neighbours' states, so its weight in the filled states can be too high.", "These states are calculated without spin–orbit coupling, which would split Te 5p.", "The remaining notes are on the crystal's structure and ground state.", "Tb is calculated as trivalent, with its 4f electrons held in the core, so their moment and levels are left out. Its PAW file is pslibrary's, regenerated with an added f projector that was set by agreement with VASP.", "Tb's filled 4f level can really lie above the anions' bands, and narrow the gap greatly.", "In our tests on oxides, the gap in r²SCAN with a U missed measured ones by 0.5 eV on average, and was about as often too wide as too narrow.", "The ground state's values with spin–orbit coupling are our DFT code's without it, plus the changes that VASP finds in r²SCAN+U, since our DFT code can't add it with our PAW files that hold 4f electrons in the core.", "r²SCAN+U can choose the wrong magnetic order, or give one to a crystal that really has none."], "caution": "The crystal's structure or ground state is in some doubt; see the notes after the results.", "structure": {"cell": {"a": 5.125, "c": 9.782}, "sites": [["Tb", "2b", 0, 0, 0], ["Cr", "2c", "1/3", "2/3", 0.25], ["Te", "2d", "2/3", "1/3", 0.25], ["O", "12i", 0.009, 0.3665, 0.6407]], "relaxed_in": "r²SCAN+U (U = 1 eV on Cr)", "starting_structure": "a calculated one from the Materials Project"}, "values": {"filled_shells": {"Tb 5d": {"electrons_per_atom": 1.1, "centre_eV": -3.84, "lower_mark_eV": -6.5, "upper_mark_eV": -1.8}, "Cr 3d": {"electrons_per_atom": 4.1, "centre_eV": -1.94, "lower_mark_eV": -5.1, "upper_mark_eV": -0.2}, "Te 5s": {"electrons_per_atom": 0.7, "centre_eV": -9.93, "lower_mark_eV": -10.1, "upper_mark_eV": -7.7}, "Te 5p": {"electrons_per_atom": 1.2, "centre_eV": -6.14, "lower_mark_eV": -6.5, "upper_mark_eV": -4.5}, "O 2p": {"electrons_per_atom": 5.0, "centre_eV": -3.23, "lower_mark_eV": -6.1, "upper_mark_eV": -1.5}}, "shares_within_0.3_eV_of_the_valence_band_top_percent": {"Cr 3d": 58, "O 2p": 37, "Tb 5d": 1, "Te 5p": 1, "Te 5s": 1, "the rest": 3}, "shares_within_0.3_eV_of_the_conduction_band_bottom_percent": {"O 2p": 31, "Te 5s": 27, "Cr 3d": 21, "Tb 5d": 13, "the rest": 9}, "shares_of_the_highest_filled_state_percent": {"Cr 3d": 54, "O 2p": 43, "Tb 5d": 1, "the rest": 2}, "shares_of_the_lowest_empty_state_percent": {"O 2p": 30, "Te 5s": 23, "Cr 3d": 11, "the rest": 36}}, "ground_state": {"method": "r²SCAN+U", "program": "our DFT code", "energy_above_hull_meV_per_atom": 0, "magnetic_order_without_4f_moments": "antiferromagnetic"}, "notes_on_the_results": {"notes": ["The remaining notes are on the crystal's structure and ground state.", "Learned potentials relaxed some other structures of this formula and put them higher, and DFT didn't calculate them, so one may still be lower."]}, "run_times": {"this_property": ["Our DFT code, r²SCAN+U single point with density of states (36 atoms, 45 k-points, 462-point k-mesh for the density of states, spin-polarised): 5.5 min on 16 vCPUs (AMD EPYC)."]}}